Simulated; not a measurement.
{"formula": "LiSrSnN", "space_group": "I4mm", "property": "electric field gradients and quadrupole couplings", "method": {"name": "r²SCAN", "program": "dft", "known_error": "In our tests on 74 crystals, 83 quadrupole couplings of various elements lay typically 10% from the measured ones, and within 25% four times in five, though small ones can be far off."}, "notes": ["The gradients are for atoms at rest. Vzz is the tensor's principal value of largest size. A coupling is the size of eQVzz/h, for the isotope's tabulated quadrupole moment Q (Stone, IAEA, INDC(NDS)-0833, 2021).", "Spin–orbit coupling is left out, which can move the gradients at and beside Sn. In our tests it moved some heavy elements' by next to nothing, and Bi's in Bi₂Se₃ by over half."], "caution": "Some of these results are doubtful; see the notes after them.", "structure": {"cell": {"a": 3.807, "c": 10.976}, "sites": [["Li", "2a", 0, 0, 0], ["Sr", "2a", 0, 0, 0.329], ["Sn", "2a", 0, 0, 0.6361], ["N", "2a", 0, 0, 0.8244]], "relaxed_in": "r²SCAN", "starting_structure": "a guess, made by putting other elements into another crystal's structure, and relaxing or resizing it with learned potentials"}, "values": {"sites": {"Li": {"Vzz_1e21_V_per_m2": -0.3, "asymmetry": 0.0, "isotope": "7Li", "quadrupole_coupling_size_MHz": 0.295, "highest_NQR_line_MHz": 0.147}, "Sr": {"Vzz_1e21_V_per_m2": 13.1, "asymmetry": 0.0, "isotope": "87Sr", "quadrupole_coupling_size_MHz": 96.6, "highest_NQR_line_MHz": 16.1}, "Sn": {"Vzz_1e21_V_per_m2": -16.1, "asymmetry": 0.0}, "N": {"Vzz_1e21_V_per_m2": 4.82, "asymmetry": 0.0, "Vzz_axis": "along c (along its bonds to Li and Sn)", "isotope": "14N", "quadrupole_coupling_size_MHz": 2.38, "highest_NQR_line_MHz": 1.79}}}, "ground_state": {"method": "r²SCAN", "program": "dft", "energy_above_hull_meV_per_atom": 5, "magnetic_order": "none"}, "notes_on_the_results": {"notes": ["By Löwdin's projections, N's p orbital along the axis of Vzz holds 1.30 electrons, and the two across it 1.51 each on average. These counts move charge from anions to cations, so they compare only between sites with like neighbours, and to about 0.03 electron. In our tests such counts followed large changes of a gradient, but not always those of about 10%.", "At Li, Sr and Sn, a coarser mesh of k-points may change the gradient by up to a quarter, or by 0.04 × 10²¹ V/m² where it is small."]}, "run_times": {"this_property": ["r²SCAN single point with electric field gradients (4 atoms, 12,348 k-points): 21 s on 16 vCPUs (Intel Xeon).", "r²SCAN single point with electric field gradients (4 atoms, 5,400 k-points): 34 s on 4 vCPUs (Intel Xeon).", "r²SCAN single point (4 atoms, 2,700 k-points): 22 s on 4 vCPUs (Intel Xeon).", "Together these used 9.3 vCPU-minutes."]}}